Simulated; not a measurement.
{"film": "amorphous In–Ga oxide (In:Ga = 1:5)", "defect": "one added H", "method": "Plane-wave PAW DFT in VASP 6.6.1, with the potentials In_d, Ga_d_GW, Zn, O and H, at 450 eV, in a periodic amorphous cell of about 72 metal atoms, made self-consistent at the one k-point (¼, ¼, ¼). Each run begins with a rough one in PBEsol, which in a charged cell gives a BRMIX warning, as it starts from neutral atoms. Every run is a single point at a structure that r²SCAN relaxed in our DFT code, in a cell that a learned potential had quenched. A defect's structure is a minimum from a search about one site. It needn't be the lowest there, nor its charge the stable one. The cell has one defect for about 100 O, and a uniform background cancels any charge. Its O are matched to the perfect film's by the least movement, which also names any vacant site, and a distance from the defect is from the nearest of that site and its H. r²SCAN and LAK are meta-GGAs, and HSE06 is a screened hybrid. A shift is a core electron's binding energy, as XPS sees it, less its element's mean in the perfect cell. An initial-state shift has no hole, and is that of the depth of r²SCAN's 1s level, for the metals too. A shift with the hole comes from the cost in total energy of taking an electron from one atom's O 1s, In 3d, Ga 2p or Zn 2p shell and out of the cell, while the valence electrons relax, without spin, and the atoms and the other core electrons are held. That cost less the 1s level's depth is set against its mean over eight O, or two atoms of that metal, drawn at random from the perfect cell, and the difference is added to the initial-state shift. A defect's cell is aligned with the perfect one on the levels of the half of the atoms that lie furthest from the defect. The atoms described are any hydroxyl's O, the nearest metal to any H on metal and, where electrons are trapped, the nearby metal or pair of metals whose spheres gain most s electrons in r²SCAN. Beside an H, those must also match the metals that hold the electrons in our DFT code. If that leaves no O or no metal, the most changed one is added, which is that within 4 Å whose 1s level the defect moves most, up or down. In, Ga and Zn count as bonded to O within 2.65, 2.35 and 2.5 Å, and to H within 2.45, 2.2 and 2.25, and H to O within 1.3.", "film's_making": "The film is modelled by 8 cubic, periodic and stoichiometric cells of 180 atoms, with no surface and no hydrogen of their own. A learned potential cooled each from a melt, at 10 K/ps from 1,900 to 700 K, at no pressure. r²SCAN relaxed the cells to zero pressure, though a cube keeps a shear stress of about 1 GPa, and aged them: it put a vacancy (neutral, and +2) or a proton at each O, or a hydride beside each metal atom, relaxed, undid that and relaxed again, and kept any form that was over 0.04 eV lower with no O–O or metal–metal bond. A wider search can still find lower ones. A sputtered or ALD film isn't made so, and its structure may differ.", "known_errors": "An initial-state shift can have the wrong sign beside a defect: in our first 450 or so defects, r²SCAN's hole added 0.4 to 1.0 eV at a hydroxyl, and took 0.3 to 1.0 eV from a metal with trapped electrons, 0.2 ± 0.1 from a hydride's metal and 0.1 ± 0.2 from an O beside a vacancy. Beside a charged defect that was alone, with no free carriers, the shifts would be roughly 0.2 eV higher for each positive charge and lower for each negative one, which can be 100% of them, and that isn't added. The few drawn atoms leave the zero of the shifts with a hole unsure by about 0.04 eV, or 8% of a shift of 0.5 eV. In five defects' cells, a cutoff of 600 eV or four k-points moved r²SCAN's shifts by at most 0.01 eV, or 2% of their mean size. Between gases, such shifts were within about 5% of those of PySCF with all electrons, though each metal had only two or three gases. No larger cell was tried, and no second code has repeated a film.", "lab_check": "Against hydroxyls' measured O 1s shifts in eight crystalline hydroxides and oxyhydroxides, r²SCAN's were 14% (0.16 eV) off on average, mostly too small, which passes our bar of 25%. LAK's and HSE06's were 12% off. In amorphous InGaZnO₄, ZnGa₂O₄ and ZnAl₂O₄, seven separations of O 1s from a metal's line, less the same in that metal's own oxide, were 92% (0.23 eV) off in r²SCAN, which misses that bar, though the sources themselves scatter by 0.1 to 0.3 eV. The shifts of metal–metal bonds in GaSe and InSe had the right sign and were 33% too small, but are too few for a test. No shift at a vacancy or a hydride was checked.", "series": "XPS shifts: added H atoms in amorphous In–Ga oxide (In:Ga = 1:5)", "cell": {"name": "cell 6, site 101", "atoms_with_no_defect": "In12 Ga60 O108", "side_Å": 13.13, "film's_density_g/cm³": 5.5}, "charge": "−1", "hydrogen_is": "H on metal", "atoms_within_4_Å_of_the_defect_or_described_below,_by_their_numbers_in_this_cell,_xyz_in_Å": "H 180: 0.00 0.00 0.00; Ga 58: 1.57 -0.06 0.02; Ga 47: -0.57 0.40 -2.24; O 91: 1.23 -0.50 -2.03; O 92: -1.64 1.05 1.47; Ga 37: -0.21 0.21 2.42; O 108: 1.51 0.77 1.84; O 85: -1.99 0.95 -1.18; O 122: -0.38 -1.56 2.30; Ga 55: -2.82 0.01 0.35; O 137: 2.19 -1.67 0.80; Ga 34: 0.59 -2.65 1.26; O 170: 0.54 2.05 -2.15; O 75: -2.53 -1.86 0.01; O 146: -1.08 -1.39 -2.65; O 101: 0.08 -3.17 -0.45; O 174: 3.03 0.91 -0.62; Ga 17: -1.43 2.81 0.93; O 105: 0.27 3.52 0.51; In 9: 0.69 -2.54 -2.50; In 10: 2.36 1.17 -2.65; Ga 71: -2.59 -1.97 -1.86; Ga 48: 0.69 3.62 -1.26", "about_this_form": ["This form came from a search for H on metal, which usually isn't the lowest at this charge: in r²SCAN a hydroxyl beside a metal–metal bond is often lower."], "atoms": [{"line": "O 1s of atom 108", "is": "the most changed O within 4 Å", "neighbours_(and_how_many_O_each_metal_has)": "Ga at 1.88 Å (5 O), Ga at 1.91 Å (4 O), Ga at 2.00 Å (4 O)", "from_the_defect_Å": 2.5, "in_the_perfect_film": "Ga at 1.88 Å (4 O), Ga at 1.94 Å (4 O), Ga at 1.95 Å (5 O)", "moved_from_there_Å": 0.39, "initial-state_shift_in_r²SCAN_eV": -0.43, "of_which_the_change_from_the_perfect_film_eV": -0.62, "shift_with_the_hole_eV": {"r²SCAN": -0.49, "LAK": -0.49, "HSE06": -0.53}}, {"line": "Ga 2p of atom 58", "is": "the nearest metal to an H on metal", "neighbours": "O at 1.87, 1.90, 2.00 and 2.12 Å; H at 1.57 Å; nearest metal Ga at 3.00 Å", "from_the_defect_Å": 1.57, "in_the_perfect_film": "O at 1.81, 1.83, 1.88 and 1.88 Å; nearest metal Ga at 3.05 Å", "moved_from_there_Å": 0.34, "initial-state_shift_in_r²SCAN_eV": -0.27, "of_which_the_change_from_the_perfect_film_eV": -0.23, "shift_with_the_hole_eV": {"r²SCAN": -0.46, "LAK": -0.42, "HSE06": -0.51}}], "other_atoms_within_4_Å": {"columns": "the atom (and its neighbours), its distance from the defect in Å, its initial-state shift in r²SCAN, and the change in that from the perfect film, in eV", "rows": ["Ga 47 (5 O) 2.35 -0.34 0.11", "O 91 (In2Ga2, was InGa2) 2.43 -0.53 -0.20", "O 92 (Ga3) 2.43 -0.11 -0.03", "Ga 37 (4 O) 2.44 -0.59 -0.10", "O 85 (Ga3) 2.50 -0.75 -0.02", "O 122 (Ga2) 2.81 -1.37 -0.08", "Ga 55 (5 O) 2.84 -0.45 0.01", "O 137 (Ga3) 2.87 0.05 -0.24", "Ga 34 (4 O) 3.00 -0.48 -0.04", "O 170 (InGa2) 3.02 -0.21 -0.05", "O 75 (Ga3) 3.14 -0.65 0.02", "O 146 (InGa2) 3.18 -0.77 -0.02", "O 101 (InGa2) 3.20 -0.36 -0.04", "O 174 (InGa2) 3.22 -0.22 -0.10", "Ga 17 (4 O) 3.29 0.16 0.06", "O 105 (Ga3) 3.57 0.38 -0.07", "In 9 (6 O) 3.63 -0.20 -0.06", "In 10 (5 O, was 6 O) 3.74 -0.40 -0.47", "Ga 71 (4 O) 3.75 -0.77 -0.04", "Ga 48 (4 O) 3.90 0.03 -0.13"]}, "initial-state_shifts_in_r²SCAN_of_the_cell's_108_O": {"mean_change_from_the_perfect_film_of_the_12_within_4_Å_eV": -0.12, "greatest_eV": {"here": 0.87, "at_the_same_sites_in_the_perfect_film": 0.89}, "number_over_+0.8_eV": {"here": 1, "at_the_same_sites_in_the_perfect_film": 1}}, "rough_addition_to_the_shifts_beside_the_defect_if_it_were_alone,_with_no_background_or_free_carriers,_as_a_point_charge_in_the_film's_calculated_static_permittivity_eV": -0.22, "mean_seconds_for_one_hole_on_16_vCPUs,_with_the_last_two_starting_from_r²SCAN's_orbitals": {"the start in PBEsol": 336, "r²SCAN": 480, "LAK": 526, "HSE06": 2692}, "run_times": ["r²SCAN ground state, with core levels and field gradients, in VASP, 2 runs (180 to 181 atoms): 748 to 786 s each on 16 vCPUs (AMD EPYC, Intel Xeon).", "single points with a core hole in r²SCAN, then LAK, then HSE06, in VASP, 2 runs (181 atoms): 3,956 to 4,119 s each on 16 vCPUs (AMD EPYC).", "LAK ground state, with core levels and field gradients, in VASP (181 atoms): 554 s on 16 vCPUs (Intel Xeon).", "HSE06 ground state, with core levels and field gradients, in VASP (181 atoms): 3,440 s on 16 vCPUs (AMD EPYC)."]}